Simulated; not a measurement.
{"formula": "BaAg2GeS4", "space_group": "I-42m", "property": "surface energy and band edges", "of": {"face": "(1 0 1)", "termination": "half a plane of Ba, with S at 0.81 Å beneath it as cut"}, "method": {"name": "r²SCAN on a slab", "program": "dft"}, "notes": ["The cut leaves half of one plane on each side, and a face that ends in a whole plane can have very different values.", "The cut breaks 11.0 Ba–S (3.26 to 3.35 Å) and 5.5 Ag–S (2.60 Å) bonds per nm², for the two new faces together.", "The slab is bare and stoichiometric. A learned potential (PET-OMat) chose its cut and starting positions, from which r²SCAN relaxed it, with its middle held.", "The remaining notes are on the crystal's structure and ground state.", "r²SCAN puts Cu's and Ag's filled d levels too high, so such a compound's gap is typically 0.6 to 1.1 eV too narrow, and can close."], "caution": "Some of these results are doubtful; see the notes after them.", "structure": {"cell": {"a": 6.827, "c": 8.137}, "sites": [["Ag", "4d", 0, 0.5, 0.25], ["Ba", "2a", 0, 0, 0], ["Ge", "2b", 0, 0, 0.5], ["S", "8i", 0.189, 0.189, 0.3447]], "relaxed_in": "r²SCAN", "starting_structure": "a measured one from the Crystallography Open Database", "slab": {"atoms": 64, "thickness_A": 20.9, "surface_cell": {"a": 6.83, "b": 10.62, "gamma": 90.0}}}, "values": {"surface_energy_J_per_m2": null, "ionisation_energy_eV": null, "electron_affinity_eV": null}, "ground_state": {"method": "r²SCAN", "program": "dft", "energy_above_hull_meV_per_atom": 0, "magnetic_order": "none"}, "notes_on_the_results": {"notes": ["More than 3.5 Å below the face, neighbouring atoms move 0.5 Å against each other as the slab relaxes, so it may no longer be a piece of this crystal. So its figures are unreliable, and none is given as a value."], "on_the_method": {"known_error": "None applies, since it gives no value."}}, "run_times": {"this_property": ["The learned potential PET-OMat, first guess at the structure, which DFT may not use (8 atoms): 10 s on 4 vCPUs (Intel Xeon).", "The learned potential PET-OMat, screening and relaxations of candidate slabs, 3 runs (at most 128 atoms): from 52 s (1 face) to 5.0 min (13 faces) on 16 vCPUs (AMD EPYC), summing to 7.1 min.", "r²SCAN relaxation in a fixed cell, 6 runs (cell with vacuum): from 21 s (24 atoms, 9 k-points, 5 steps) to 58 s (64 atoms, 6 k-points, 6 steps) on 16 vCPUs (AMD EPYC), summing to 3.5 min.", "r²SCAN single point, 8 runs: from 6 s (8 atoms, 54 k-points) to 52 s (40 atoms, 9 k-points, cell with vacuum) on 4 vCPUs (AMD EPYC), summing to 3.7 min.", "r²SCAN single point, 3 runs (cell with vacuum): from 19 s (48 atoms, 9 k-points) to 31 s (64 atoms, 6 k-points) on 16 vCPUs (AMD EPYC), summing to 70 s.", "r²SCAN single point with band energies, 3 runs (cell with vacuum): from 34 s (40 atoms, 9 k-points, bands at 16 k-points) to 96 s (64 atoms, 6 k-points, bands at 14 k-points) on 16 vCPUs (AMD EPYC), summing to 2.9 min.", "r²SCAN single point with band energies, 2 runs (8 atoms, bands at 1 k-point): 6 s (45 k-points) and 8 s (5×5×5 k-mesh) on 4 vCPUs (AMD EPYC).", "HSE06 single point with band energies (8 atoms, 5×5×5 k-mesh, bands at 3 k-points): 42 s on 16 vCPUs (AMD EPYC).", "HSE06 single point, 2 runs (4 k-points, cell with vacuum): 27 s (24 atoms) and 49 s (32 atoms) on 16 vCPUs (AMD EPYC).", "Together these used 4.7 vCPU-hours.", "These runs were for 3 cuts of its faces together."]}}